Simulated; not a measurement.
{"layers_of": "N", "formula": "N", "series": "Only the coverage changes.", "face": "TiN(100)", "about": "Part of a network of reactions for the thermal atomic layer deposition of TiN on itself. The slab was cut from the crystal at rev-vdW-DF2's lattice (a = 4.230 Å), and is 6.4 Å thick, with its lowest 50% of atoms held and N and Ti outermost. In rev-vdW-DF2 it had the lowest surface energy of 6 endings with the film's own formula, of 6 low-index faces that aren't polar, each in its smallest cell. In rev-vdW-DF2's tests of this slab with Cl, CO and an adatom, a finer k-mesh than the energies' moved an energy of adsorption by up to 0.03 eV (1.4%), a wider cell (where the site was the same) by 0.010 eV (0.5%), and more held layers by 0.12 eV (6.2%), where the percentages are of those energies' mean size. Its low work function can bring the program's warning of density in the vacuum, but 7.5 Å more vacuum moved the energies of NH₃, NH₂ and Br by under 0.001 eV (0.1% of their binding). Vibrations are taken on a rigid slab, so by the reduced mass the stretch of a bond to one of its N, other than H's, can be a quarter or more too low.", "method": "Plane-wave PAW DFT in our DFT code. rev-vdW-DF2 made the structures and vibrations, from starts that learned potentials proposed, and r²SCAN+rVV10, optB88-vdW and RPBE are single points on those structures. optB88-vdW is close kin to rev-vdW-DF2, so their agreement shows little. RPBE has no dispersion, so it binds large fragments too weakly, to the slab and to each other. A star marks what is adsorbed. Energies are electronic, with no zero-point energy unless they say so. PET-MAD ran with D3 dispersion. The slab is Ti48N48, with its lowest 48 atoms held, in a cell of 1.07 nm² by 22.5 Å, with a dipole correction. Its k-mesh is 2×2 shifted for structures and 3×3 for energies, which are extrapolated from a Gaussian smearing of 0.2 eV. Each energy had a search for lower electronic states. rev-vdW-DF2's also tested for a magnet, and the other methods have spin only where it found one. Each layer is the lowest that was found with every copy whole and touching the slab, and with no atom of the slab over about 1.8 Å from its site. It has to repeat with the cell, so an order that doesn't fit is missed. Copies may not come within bonding distance, of about 1.25 single bonds, except by metal, Si or B atoms, or as bare P. Nothing here tests a layer against breaking up, or against a compound of the film.", "known_errors": ["Against 9 binding energies of H, O and small molecules on Ru, Rh and Ir, derived from measurements, the mean absolute error was 0.33 eV (29% of the mean size) in rev-vdW-DF2, 0.49 (43%) in r²SCAN+rVV10, 0.33 (29%) in optB88-vdW and 0.29 (25%) in RPBE. In rev-vdW-DF2, all of them were too strong. RPBE's error is mostly that of NH₃ and two alkanes, which it binds too weakly or not at all. In rev-vdW-DF2, 7 differences between them of over 0.2 eV (0.61 on average) were 25% off, and 100% had the right sign. So rev-vdW-DF2 missed our pass mark (0.2 eV and 25%, with differences under 50% off and 85% right in sign). Trends between faces are barely tested. No measured case had a halogen, a precursor or a large ligand, or was on Mo or a compound.", "Against the 7 densest layers seen in vacuum on Ru and Rh, the mean absolute error was 0.10 of a layer (17% of the mean size) in rev-vdW-DF2, 0.14 (23%) in r²SCAN+rVV10, 0.10 (17%) in optB88-vdW and 0.08 (14%) in RPBE. Ours end where one more molecule binds by under 30 kT, partly at assumed temperatures, and Cl's and Br's were 56% and 31% too dense in rev-vdW-DF2, though slow sticking may limit the measured ones. Against 2 measured falls of binding with coverage on Ru, the mean absolute error was 0.18 eV (41% of the mean size) in rev-vdW-DF2, 0.15 (34%) in r²SCAN+rVV10, 0.18 (40%) in optB88-vdW and 0.07 (16%) in RPBE. So rev-vdW-DF2 met our pass mark (20% in the layers, and 0.2 eV and 50% in the falls). No measured case was of a large ligand, or on Mo or a compound.", "For 42 random fragments and faces, a search twice as long from another seed differed by 0.010 eV a copy on average over 216 counts (4% of their mean change with coverage), and 0.24 at worst, where no atom of the slab had moved by over 0.8 Å. Where one had, it was 0.037 eV a copy on average over 69 counts (11% of their mean change with coverage), and 0.23 at worst.", "In 54 random cases with no spin in the narrower cells, VASP's r²SCAN+rVV10 gave the changes in a copy's mean energy with coverage within 0.011 eV of this program's on average (2.4% of their mean size), and 0.05 eV at worst."], "search": "At each count the learned potential PET-MAD began 64 to 128 relaxations, of ordered and random arrangements and of changes to the lowest. Another learned potential also ranked the lowest, with short anneals. DFT relaxed up to 4 of each count, and a lower one may exist.", "reaction": "½ N2(g) → N*", "how_to_read": "A further copy's energy is the mean for those added since the row before. Structures have z from the clean slab's highest atom. Only the last listed copy vibrates, with everything else still, and it needn't be a typical one.", "clean_face_in_rev-vdW-DF2": {"sides_Å": [[10.78, 0.0], [-4.15, 9.96]], "repeats_of_its_smallest_cell": 12, "work_function_eV": 3.17, "highest_atoms_Å": "Ti 2.91 7.05 -2.17; Ti 5.40 5.39 -2.17; Ti 7.89 3.73 -2.17; Ti -1.24 6.22 -2.17; Ti 1.25 4.56 -2.17; Ti 3.74 2.90 -2.17; Ti 6.23 1.24 -2.17; Ti 4.57 9.54 -2.17; Ti -0.40 2.08 -2.17; Ti 2.08 0.42 -2.17; Ti 0.42 8.71 -2.17; Ti 7.06 7.88 -2.17; N 2.50 9.13 -2.15; N 4.99 7.47 -2.14; N 7.48 5.81 -2.15; N -1.65 8.30 -2.14; N 0.84 6.64 -2.14; N 3.33 4.98 -2.15; N 5.82 3.32 -2.14; N 8.31 1.66 -2.14; N -0.82 4.15 -2.15; N 1.67 2.49 -2.15; N 4.16 0.83 -2.15; N 0.01 0.00 -2.14; Ti 2.50 9.13 -0.15; Ti 4.99 7.47 -0.15; Ti 7.48 5.81 -0.15; Ti -1.65 8.30 -0.15; Ti 0.84 6.64 -0.15; Ti 3.33 4.98 -0.15; Ti 5.82 3.32 -0.15; Ti 8.31 1.66 -0.15; Ti -0.82 4.15 -0.15; Ti 1.67 2.49 -0.15; Ti 4.16 0.83 -0.15; Ti 0.01 0.00 -0.15; N 2.91 7.05 0.00; N 5.40 5.39 0.00; N 7.89 3.73 0.00; N -1.23 6.22 0.00; N 1.25 4.56 0.00; N 3.74 2.90 0.00; N 6.23 1.24 0.00; N 4.57 9.54 0.00; N -0.41 2.07 0.00; N 2.08 0.41 0.00; N 0.42 8.71 0.00; N 7.06 7.88 0.00"}, "layers": [{"copies": 1, "per_nm²": 0.9, "each_further_copy_eV": {"rev-vdW-DF2": 1.0, "r²SCAN+rVV10": 0.94, "optB88-vdW": 1.03, "RPBE": 1.4, "range": "0.46 eV, 42% of their mean size (0.09 eV without RPBE)", "signs": "agree"}, "in_rev-vdW-DF2": {"copies_by_their_bonds": {"N to 1 N and 2 Ti": 1}, "bonds_to_the_slab_Å": {"N–N": "1.40", "N–Ti": "2.03"}, "mean_bader_charge_e": -0.76, "work_function_eV": 3.51, "largest_move_of_a_slab_atom_Å": 0.13, "the_last_copy's_wavenumbers_cm-1": "377 408 686", "structure_Å": "N 7.24 4.17 1.12"}}, {"copies": 4, "per_nm²": 3.7, "mean_of_all_copies_eV": {"rev-vdW-DF2": 1.0, "r²SCAN+rVV10": 0.88, "optB88-vdW": 0.96, "RPBE": 1.32}, "in_rev-vdW-DF2": {"copies_by_their_bonds": {"N to 1 N and 2 Ti": 3, "N to 2 Ti": 1}, "bonds_to_the_slab_Å": {"N–N": "1.40 to 1.41", "N–Ti": "1.81 to 2.09"}, "to_the_nearest_other_copy_Å": "3.19 to 3.53", "mean_bader_charge_e": -0.88, "work_function_eV": 4.55, "largest_move_of_a_slab_atom_Å": 1.29, "the_last_copy_is_bonded": "N to 1 N and 2 Ti", "the_last_copy's_wavenumbers_cm-1": "346 395 697", "structure_Å": "N 5.14 9.11 1.12; N 0.21 1.85 1.14; N -2.39 8.84 1.92; N -0.62 5.89 1.12"}}, {"copies": 6, "per_nm²": 5.6, "mean_of_all_copies_eV": {"rev-vdW-DF2": 1.06, "r²SCAN+rVV10": 0.96, "optB88-vdW": 1.03, "RPBE": 1.41}, "in_rev-vdW-DF2": {"copies_by_their_bonds": {"N to 1 N and 2 Ti": 4, "N to 2 Ti": 1, "N to 1 N and 3 Ti": 1}, "bonds_to_the_slab_Å": {"N–N": "1.36 to 1.41", "N–Ti": "1.80 to 2.50"}, "to_the_nearest_other_copy_Å": "2.80 to 3.42", "mean_bader_charge_e": -0.81, "work_function_eV": 5.01, "largest_move_of_a_slab_atom_Å": 1.32, "the_last_copy_is_bonded": "N to 1 N and 2 Ti", "the_last_copy's_wavenumbers_cm-1": "363 491 682", "structure_Å": "N 4.79 5.81 1.12; N 5.19 9.20 1.12; N -2.35 8.82 1.90; N 8.48 3.22 1.15; N 0.21 1.99 1.10; N 0.77 5.08 1.14"}}, {"copies": 8, "per_nm²": 7.5, "mean_of_all_copies_eV": {"rev-vdW-DF2": 1.09, "r²SCAN+rVV10": 1.0, "optB88-vdW": 1.08, "RPBE": 1.47}, "in_rev-vdW-DF2": {"copies_by_their_bonds": {"N to 1 N and 2 Ti": 7, "N to 2 Ti": 1}, "bonds_to_the_slab_Å": {"N–N": "1.38 to 1.42", "N–Ti": "1.80 to 2.14"}, "to_the_nearest_other_copy_Å": "2.73 to 3.52", "mean_bader_charge_e": -0.78, "work_function_eV": 5.43, "largest_move_of_a_slab_atom_Å": 1.33, "the_last_copy_is_bonded": "N to 1 N and 2 Ti", "the_last_copy's_wavenumbers_cm-1": "353 415 710", "structure_Å": "N 1.57 5.19 1.12; N -2.36 8.75 1.90; N 5.03 9.14 1.09; N 4.09 2.35 1.11; N 4.98 4.93 1.14; N 8.45 3.42 1.15; N 0.11 1.78 1.09; N 6.69 0.82 1.10"}}, {"copies": 10, "per_nm²": 9.3, "mean_of_all_copies_eV": {"rev-vdW-DF2": 1.1, "r²SCAN+rVV10": 1.01, "optB88-vdW": 1.09, "RPBE": 1.48}, "in_rev-vdW-DF2": {"copies_by_their_bonds": {"N to 1 N and 2 Ti": 7, "N to 1 N and 3 Ti": 2, "N to 2 Ti": 1}, "bonds_to_the_slab_Å": {"N–N": "1.38 to 1.41", "N–Ti": "1.78 to 2.25"}, "to_the_nearest_other_copy_Å": "2.74 to 3.20", "mean_bader_charge_e": -0.78, "work_function_eV": 5.69, "largest_move_of_a_slab_atom_Å": 1.26, "the_last_copy_is_bonded": "N to 1 N and 2 Ti", "the_last_copy's_wavenumbers_cm-1": "369 409 707", "structure_Å": "N 0.86 5.07 1.14; N 5.07 5.12 1.11; N 0.01 1.84 1.08; N 4.68 9.06 1.13; N 4.22 2.36 1.14; N 6.72 0.86 1.11; N -3.02 9.03 2.27; N -1.78 6.16 1.14; N 8.37 3.31 1.19; N -0.05 8.89 1.09"}}, {"copies": 12, "per_nm²": 11.2, "mean_of_all_copies_eV": {"rev-vdW-DF2": 1.14, "r²SCAN+rVV10": 1.04, "optB88-vdW": 1.11, "RPBE": 1.51}, "in_rev-vdW-DF2": {"copies_by_their_bonds": {"N to 1 N and 3 Ti": 8, "N to 1 N and 2 Ti": 2, "N to 1 N and 4 Ti": 1, "N to 2 Ti": 1}, "bonds_to_the_slab_Å": {"N–N": "1.38 to 1.45", "N–Ti": "1.78 to 2.53"}, "to_the_nearest_other_copy_Å": "2.76 to 3.02", "mean_bader_charge_e": -0.83, "work_function_eV": 5.32, "largest_move_of_a_slab_atom_Å": 1.36, "the_last_copy_is_bonded": "N to 1 N and 3 Ti", "the_last_copy's_wavenumbers_cm-1": "317 506 704", "structure_Å": "N 0.30 8.36 1.13; N 6.03 5.35 1.13; N -2.96 8.86 2.34; N 1.19 5.08 1.14; N 0.06 2.16 1.17; N 2.59 0.99 1.11; N 4.95 9.58 1.00; N 3.50 7.02 1.23; N 4.04 3.44 1.20; N 6.16 0.75 1.06; N -1.80 6.01 1.25; N 8.04 3.18 1.18"}}], "denser_layers": "With 13 copies PET-MAD's relaxations left no such layer: two copies came within bonding distance (27 starts); one of the slab's atoms left its site (5 starts). DFT didn't try that count. So the last row is where the search ended, and a real layer may saturate before or after it.", "doubts": ["Some of these results are doubtful; see the notes after them."], "notes_on_the_results": {"doubts": ["With 1, 4, 6, 8, 10, 12 in the cell, the vibrating copy is bonded to a light atom of the slab, which is held still. By the reduced mass that can put the bond's stretch a quarter or more too low.", "With 4, 6, 8, 10, 12 in the cell, atoms of the slab move by up to 1.4 Å, which the listed structures don't show. So those energies include a lifting of atoms or a rebuilding of the face, which wasn't searched for itself. They can lie several eV a cell above the lowest, so no further copy's energy is listed between such a row and the next."]}, "run_times": ["a search for a fragment's layers with the learned potential PET-MAD (110 atoms): 1,286 s on 16 vCPUs (AMD EPYC).", "anneals by molecular dynamics, and relaxations with a learned potential, and not DFT, 6 runs (97 to 108 atoms): 102 to 228 s each on one shared H100.", "relaxations with a learned potential, and not DFT, 6 runs (97 to 108 atoms): 1 to 2 s each on one shared H100.", "rev-vdW-DF2 relaxation of a slab in our DFT code, 22 runs (96 to 108 atoms): 50 to 390 s each on 16 vCPUs (AMD EPYC, Intel Xeon).", "rev-vdW-DF2 single point on a slab in our DFT code, with a search for lower electronic states, 8 runs (96 to 108 atoms): 50 to 407 s each on 16 vCPUs (AMD EPYC, Intel Xeon).", "r²SCAN+rVV10 single point on a slab in our DFT code, with a search for lower electronic states, 7 runs (96 to 108 atoms): 107 to 497 s each on 16 vCPUs (AMD EPYC, Intel Xeon).", "optB88-vdW single point on a slab in our DFT code, with a search for lower electronic states, 7 runs (96 to 108 atoms): 49 to 105 s each on 16 vCPUs (AMD EPYC, Intel Xeon).", "RPBE single point on a slab in our DFT code, with a search for lower electronic states, 7 runs (96 to 108 atoms): 45 to 176 s each on 16 vCPUs (AMD EPYC, Intel Xeon).", "rev-vdW-DF2 force constants of an adsorbate by finite differences in our DFT code, 6 runs (97 to 108 atoms): 74 to 106 s each on 16 vCPUs (AMD EPYC)."]}